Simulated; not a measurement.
{"formula": "C13H17Cl2NO", "space_group": "P2_1", "property": "refractive index and optical absorption", "method": {"name": "r²SCAN+rVV10 by independent particles, moved to HSE06's gap, without excitons, local fields, phonons or spin–orbit coupling", "program": "dft", "known_error": "In our tests on three crystals of molecules or rare-gas atoms the refractive index was 6 to 9% too high, partly because their relaxed cells are denser than the measured ones."}, "notes": ["Local fields, which are strong in a molecule or a molecular ion, would lower the index most along its bonds, and can halve the birefringence, though they hardly changed a carbonate's.", "The onsets rest on HSE06's gap, which is too narrow in such crystals, and leave out excitons, which lower a real edge and so take back much of that error, or reverse it. In our two tests, that gap lay 0.3 and 0.4 eV above the measured edge of absorption.", "Coordinates of k are in the reciprocal axes of the conventional cell.", "The remaining notes are on the crystal's structure and ground state.", "In a crystal of molecules, the gap in r²SCAN+rVV10 was typically 35 to 45% narrower than by G₀W₀ in our tests."], "values": {"refractive_index_at_long_wavelengths": 1.71, "electronic_permittivity": 2.91, "refractive_index_at_589_nm": 1.73, "refractive_index_at_589_nm_by_polarisation": {"at 23° from a": 1.62, "at 10° from c": 1.78, "along b": 1.8}, "birefringence_at_long_wavelengths": 0.16, "birefringence_at_589_nm": 0.178, "abbe_number": 34, "onset_of_direct_absorption_at_1_per_μm_eV": 5.11, "onset_above_band_gap_eV": 0.02, "onset_of_direct_absorption_at_10_per_μm_eV": 5.35, "direct_absorption_at_589_nm_per_μm": 0, "efficiency_of_an_ideal_solar_cell_0.5_μm_thick_by_direct_absorption_percent": 0.0}, "structure": {"cell": {"a": 8.24, "b": 6.99, "c": 11.342, "beta": 102.97}, "sites": [["C", "2a", 0.0209, 0, 0.3001], ["C", "2a", 0.0898, 0.1641, 0.7415], ["C", "2a", 0.0787, 0.5981, 0.3254], ["C", "2a", 0.1192, 0.3629, 0.6907], ["C", "2a", 0.1897, 0.9179, 0.3623], ["C", "2a", 0.2208, 0.5856, 0.0955], ["C", "2a", 0.224, 0.7237, 0.3061], ["C", "2a", 0.2444, 0.7397, 0.1765], ["C", "2a", 0.2567, 0.5988, 0.9819], ["C", "2a", 0.303, 0.9098, 0.136], ["C", "2a", 0.314, 0.7696, 0.944], ["C", "2a", 0.3357, 0.9259, 0.0216], ["C", "2a", 0.4616, 0.2276, 0.6287], ["H", "2a", 0.0029, 0.1371, 0.3418], ["H", "2a", 0.0187, 0.0289, 0.2048], ["H", "2a", 0.0927, 0.1758, 0.8382], ["H", "2a", 0.1247, 0.3485, 0.5958], ["H", "2a", 0.1818, 0.0588, 0.7279], ["H", "2a", 0.2396, 0.4204, 0.7381], ["H", "2a", 0.1916, 0.8908, 0.4578], ["H", "2a", 0.2402, 0.4737, 0.9243], ["H", "2a", 0.2902, 0.019, 0.36], ["H", "2a", 0.3281, 0.032, 0.196], ["H", "2a", 0.3424, 0.7781, 0.8551], ["H", "2a", 0.381, 0.0609, 0.9946], ["H", "2a", 0.3634, 0.1726, 0.5561], ["H", "2a", 0.3745, 0.6542, 0.4751], ["H", "2a", 0.3893, 0.4933, 0.3675], ["H", "2a", 0.4378, 0.1861, 0.7155], ["H", "2a", 0.4687, 0.3826, 0.6225], ["O", "2a", 0.1018, 0.4767, 0.4038], ["N", "2a", 0.3802, 0.6389, 0.3842], ["Cl", "2a", 0.1441, 0.3676, 0.1324], ["Cl", "2a", 0.447, 0.7516, 0.6538]], "relaxed_in": "r²SCAN+rVV10", "starting_structure": "a measured one from the Crystallography Open Database"}, "ground_state": {"method": "r²SCAN+rVV10", "program": "dft", "energy_above_hull_meV_per_atom": 164, "magnetic_order": "none"}, "notes_on_the_results": {"notes": ["Every transition is moved up by 0.91 eV, which makes the least direct gap 5.11 eV, as in HSE06. The band gap in HSE06 is 5.09 eV, and without phonons nothing is absorbed between the two.", "The transition across r²SCAN+rVV10's least direct gap, at a point near k = (0.33, 0.12, 0.25), is weak: its Kane energy 2|p|²/m is 0.06 eV, as a mean over polarisations. The first transition at that point whose mean Kane energy is 1 eV or more lies 0.42 eV higher.", "The polarisations' onsets lie close together: their spread, from where one reaches 1 per μm to where all do, is 0.04 eV.", "Up to 12 eV, the mean ε₂, smoothed by 0.1 eV, has peaks of 3.2 at 5.8 eV, 1.4 at 7.2 eV and 1.7 at 9.0 eV."]}, "run_times": {"this_property": ["HSE06 single point with band energies (68 atoms, 12 k-points, bands at 8 k-points): 95 s on 16 vCPUs (Intel Xeon).", "r²SCAN+rVV10 single point with independent-particle optics (68 atoms, 36 k-points, 18-point k-mesh for the optics, 252 bands, k·p interpolation between the k-points): 79 s on 16 vCPUs (Intel Xeon).", "r²SCAN+rVV10 single point with independent-particle optics (68 atoms, 36 k-points, 1 k-point for the optics, 101 empty bands): 28 s on 16 vCPUs (AMD EPYC).", "Together these used 54 vCPU-minutes."]}}